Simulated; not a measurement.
{"material": "amorphous Si₀.₈Be₀.₂O₁.₈ on 4H-SiC", "family": "amorphous insulators on GaN and silicon carbide", "design": {"channel": "4H-SiC", "host": "Si", "guest": "Be", "share": 0.2, "nitrogen": 0}, "what": "one periodic stack of amorphous Si₀.₈Be₀.₂O₁.₈ and 4H-SiC(0001), with two interfaces", "formula": "Be8C120H24O84Si152", "method": "Quenched from the melt with the learned potential PET-MAD, and partly relaxed in r²SCAN with the channel's inner planes held. The barriers use this stack's line-up, HSE06 edges for the channel, and dielectric-dependent PBE0 edges for the vibrating glass. The channel is two mirrored halves, whose backs are capped with hydrogen and face each other across a gap.", "check_against_measurements": {"summary": "Barriers for holes were compared with 18 photoemission values from three groups, mostly of simple oxides on GaN. A change of insulator within one group's values was 0.63 eV off, against 1.03 eV for predicting no change, but among the metal oxides alone it was hardly better than predicting no change. Barriers for electrons failed the same check (1.6 eV off, no better than no change), and oxynitrides, the interface's own dipole and the other properties are unchecked.", "properties": {"barrier for holes": {"bar": "missed, with an error in a change of 0.63 eV, where 0.5 was allowed and predicting no change gives 1.03", "least_change_taken_as_resolved": "0.65 eV"}}, "failed": {"barrier for electrons": "an error in a change of 1.63 eV, against a bar of 0.50 and 1.60 for predicting no change"}}, "known_limit": "Against 12 measured cases on GaN and SiC, ten of this method's conduction edges were within about 0.8 eV, as often high as low. MgO's was about 3 eV too low, and that of an oxide of Al and Ti 1.5 eV too high. So a change in the barrier for electrons between insulators was no better than predicting none.", "caveats": ["By our own rule, a cell is partly crystallised if its cations' strongest Bragg peak is over half a perfect crystal's. Glassy ones have 0.15 to 0.4 of it, and some lie between.", "The hybrid's gaps of these glasses can miss those of real films by about 2 eV either way. Silica's is 9.9 eV against a measured 8.9 (Afanas'ev and Stesmans, 2000), and MgO's barriers on GaN are 2.3 eV for holes and 0.1 for electrons, against a measured 1.2 and 2.8 (Supardan and colleagues, 2019)."], "against_photoemission": "This very pair wasn't compared. In the check's SiO₂ on 4H-SiC, the insulator's conduction edge over the channel's valence edge is 0.13 eV above one group's measured value, and the barrier for holes is 0.88 eV above one group's measured value. This design may miss by another amount.", "quench_ps": 13.8, "partly_crystallised": false, "strongest_bragg_peak_of_the_cations": 0.227, "barriers_ev": {"electrons": 2.315, "holes": 3.837}, "r2scan_gap_at_one_k_point_ev": 2.143, "largest_force_left_ev_angstrom": 0.096, "structure_from_learned_potential": {"lattice_angstrom": [[9.228, 5.328, 0.0], [-9.228, 5.328, 0.0], [0.0, 0.0, 46.248]], "sites_fractional": [["Si", 0.0026, 0.5042, 0.5933], ["Si", 0.1653, 0.8378, 0.5921], ["Si", 0.0004, 0.0038, 0.5925], ["Si", 0.1661, 0.3378, 0.5923], ["Si", 0.3319, 0.6687, 0.5924], ["Si", 0.3303, 0.1681, 0.5925], ["Si", 0.5, 0.505, 0.5918], ["Si", 0.667, 0.8436, 0.5928], ["Si", 0.4992, 0.0077, 0.5913], ["Si", 0.6658, 0.3369, 0.5912], ["Si", 0.8276, 0.6699, 0.5935], ["Si", 0.8291, 0.1728, 0.593], ["C", 0.1662, 0.671, 0.5792], ["C", 0.3314, 0.0031, 0.5783], ["C", 0.1659, 0.171, 0.579], ["C", 0.3332, 0.5031, 0.5785], ["C", 0.4978, 0.8375, 0.5797], ["C", 0.4979, 0.3357, 0.5793], ["C", 0.6655, 0.6737, 0.5789], ["C", 0.835, 0.0075, 0.5798], ["C", 0.6661, 0.1711, 0.5773], ["C", 0.8346, 0.5052, 0.5803], ["C", 0.996, 0.8342, 0.5793], ["C", 0.9981, 0.3361, 0.5793], ["Si", 0.1664, 0.6674, 0.5382], ["Si", 0.333, 0.0005, 0.5378], ["Si", 0.1665, 0.1675, 0.5381], ["Si", 0.3333, 0.5004, 0.5379], ["Si", 0.4994, 0.8336, 0.5383], ["Si", 0.4991, 0.3332, 0.5381], ["Si", 0.6667, 0.6684, 0.5381], ["Si", 0.834, 0.0015, 0.5384], ["Si", 0.6668, 0.1674, 0.5374], ["Si", 0.8341, 0.5012, 0.5385], ["Si", 0.9988, 0.8329, 0.5383], ["Si", 0.9993, 0.3335, 0.5383], ["C", 0.1667, 0.5, 0.5246], ["C", 0.3333, 0.8333, 0.5246], ["C", 0.1667, 1.0, 0.5246], ["C", 0.3333, 0.3333, 0.5246], ["C", 0.5, 0.6667, 0.5246], ["C", 0.5, 0.1667, 0.5246], ["C", 0.6667, 0.5, 0.5246], ["C", 0.8333, 0.8333, 0.5246], ["C", 0.6667, 1.0, 0.5246], ["C", 0.8333, 0.3333, 0.5246], ["C", 0.0, 0.6667, 0.5246], ["C", 0.0, 0.1667, 0.5246], ["Si", 0.1667, 0.5, 0.4837], ["Si", 0.3333, 0.8333, 0.4837], ["Si", 0.1667, 1.0, 0.4837], ["Si", 0.3333, 0.3333, 0.4837], ["Si", 0.5, 0.6667, 0.4837], ["Si", 0.5, 0.1667, 0.4837], ["Si", 0.6667, 0.5, 0.4837], ["Si", 0.8333, 0.8333, 0.4837], ["Si", 0.6667, 1.0, 0.4837], ["Si", 0.8333, 0.3333, 0.4837], ["Si", 0.0, 0.6667, 0.4837], ["Si", 0.0, 0.1667, 0.4837], ["C", 0.1667, 0.6667, 0.47], ["C", 0.3333, 0.0, 0.47], ["C", 0.1667, 0.1667, 0.47], ["C", 0.3333, 0.5, 0.47], ["C", 0.5, 0.8333, 0.47], ["C", 0.5, 0.3333, 0.47], ["C", 0.6667, 0.6667, 0.47], ["C", 0.8333, 0.0, 0.47], ["C", 0.6667, 0.1667, 0.47], ["C", 0.8333, 0.5, 0.47], ["C", 0.0, 0.8333, 0.47], ["C", 0.0, 0.3333, 0.47], ["Si", 0.1667, 0.6667, 0.4292], ["Si", 0.3333, 0.0, 0.4292], ["Si", 0.1667, 0.1667, 0.4292], ["Si", 0.3333, 0.5, 0.4292], ["Si", 0.5, 0.8333, 0.4292], ["Si", 0.5, 0.3333, 0.4292], ["Si", 0.6667, 0.6667, 0.4292], ["Si", 0.8333, 0.0, 0.4292], ["Si", 0.6667, 0.1667, 0.4292], ["Si", 0.8333, 0.5, 0.4292], ["Si", 0.0, 0.8333, 0.4292], ["Si", 0.0, 0.3333, 0.4292], ["C", 1.0, 0.5, 0.4157], ["C", 0.1667, 0.8333, 0.4157], ["C", 0.0, 0.0, 0.4157], ["C", 0.1667, 0.3333, 0.4157], ["C", 0.3333, 0.6667, 0.4157], ["C", 0.3333, 0.1667, 0.4157], ["C", 0.5, 0.5, 0.4157], ["C", 0.6667, 0.8333, 0.4157], ["C", 0.5, 1.0, 0.4157], ["C", 0.6667, 0.3333, 0.4157], ["C", 0.8333, 0.6667, 0.4157], ["C", 0.8333, 0.1667, 0.4157], ["Si", 1.0, 0.5, 0.3748], ["Si", 0.1667, 0.8333, 0.3748], ["Si", 0.0, 0.0, 0.3748], ["Si", 0.1667, 0.3333, 0.3748], ["Si", 0.3333, 0.6667, 0.3748], ["Si", 0.3333, 0.1667, 0.3748], ["Si", 0.5, 0.5, 0.3748], ["Si", 0.6667, 0.8333, 0.3748], ["Si", 0.5, 1.0, 0.3748], ["Si", 0.6667, 0.3333, 0.3748], ["Si", 0.8333, 0.6667, 0.3748], ["Si", 0.8333, 0.1667, 0.3748], ["C", 0.1667, 0.6667, 0.3611], ["C", 0.3333, 0.0, 0.3611], ["C", 0.1667, 0.1667, 0.3611], ["C", 0.3333, 0.5, 0.3611], ["C", 0.5, 0.8333, 0.3611], ["C", 0.5, 0.3333, 0.3611], ["C", 0.6667, 0.6667, 0.3611], ["C", 0.8333, 0.0, 0.3611], ["C", 0.6667, 0.1667, 0.3611], ["C", 0.8333, 0.5, 0.3611], ["C", 0.0, 0.8333, 0.3611], ["C", 0.0, 0.3333, 0.3611], ["H", 0.1667, 0.6667, 0.338], ["H", 0.3333, 0.0, 0.338], ["H", 0.1667, 0.1667, 0.338], ["H", 0.3333, 0.5, 0.338], ["H", 0.5, 0.8333, 0.338], ["H", 0.5, 0.3333, 0.338], ["H", 0.6667, 0.6667, 0.338], ["H", 0.8333, 0.0, 0.338], ["H", 0.6667, 0.1667, 0.338], ["H", 0.8333, 0.5, 0.338], ["H", 0.0, 0.8333, 0.338], ["H", 0.0, 0.3333, 0.338], ["Si", 0.0052, 0.5047, 0.9984], ["Si", 0.171, 0.8367, 0.9997], ["Si", 0.0083, 0.0073, 0.0016], ["Si", 0.1696, 0.3391, 0.0007], ["Si", 0.3363, 0.6719, 0.9994], ["Si", 0.3409, 0.1773, 0.0006], ["Si", 0.5032, 0.4959, 0.9983], ["Si", 0.6649, 0.8321, 0.0019], ["Si", 0.5005, 0.0016, 0.9996], ["Si", 0.6765, 0.3364, 0.9994], ["Si", 0.8315, 0.6743, 0.9974], ["Si", 0.839, 0.1631, 0.9987], ["C", 0.1696, 0.6694, 0.0136], ["C", 0.3356, 0.0049, 0.0133], ["C", 0.1725, 0.1739, 0.0146], ["C", 0.3386, 0.5048, 0.0124], ["C", 0.5007, 0.8364, 0.0141], ["C", 0.5098, 0.3366, 0.0142], ["C", 0.666, 0.6655, 0.0135], ["C", 0.8359, 0.9991, 0.0142], ["C", 0.6714, 0.1661, 0.012], ["C", 0.8385, 0.5082, 0.0117], ["C", 0.0026, 0.8353, 0.0122], ["C", 0.9998, 0.3348, 0.013], ["Si", 0.1671, 0.6668, 0.0542], ["Si", 0.3337, 0.0009, 0.0542], ["Si", 0.1678, 0.1682, 0.0549], ["Si", 0.3346, 0.5013, 0.0539], ["Si", 0.4996, 0.8336, 0.0546], ["Si", 0.5022, 0.3342, 0.0545], ["Si", 0.6664, 0.6656, 0.0542], ["Si", 0.8337, 0.0001, 0.0547], ["Si", 0.6674, 0.1663, 0.0538], ["Si", 0.8341, 0.5021, 0.0535], ["Si", 0.0001, 0.8328, 0.0539], ["Si", 0.9996, 0.3335, 0.054], ["C", 0.1667, 0.5, 0.0679], ["C", 0.3333, 0.8333, 0.0679], ["C", 0.1667, 1.0, 0.0679], ["C", 0.3333, 0.3333, 0.0679], ["C", 0.5, 0.6667, 0.0679], ["C", 0.5, 0.1667, 0.0679], ["C", 0.6667, 0.5, 0.0679], ["C", 0.8333, 0.8333, 0.0679], ["C", 0.6667, 1.0, 0.0679], ["C", 0.8333, 0.3333, 0.0679], ["C", 0.0, 0.6667, 0.0679], ["C", 0.0, 0.1667, 0.0679], ["Si", 0.1667, 0.5, 0.1089], ["Si", 0.3333, 0.8333, 0.1089], ["Si", 0.1667, 1.0, 0.1089], ["Si", 0.3333, 0.3333, 0.1089], ["Si", 0.5, 0.6667, 0.1089], ["Si", 0.5, 0.1667, 0.1089], ["Si", 0.6667, 0.5, 0.1089], ["Si", 0.8333, 0.8333, 0.1089], ["Si", 0.6667, 1.0, 0.1089], ["Si", 0.8333, 0.3333, 0.1089], ["Si", 0.0, 0.6667, 0.1089], ["Si", 0.0, 0.1667, 0.1089], ["C", 0.1667, 0.6667, 0.1225], ["C", 0.3333, 0.0, 0.1225], ["C", 0.1667, 0.1667, 0.1225], ["C", 0.3333, 0.5, 0.1225], ["C", 0.5, 0.8333, 0.1225], ["C", 0.5, 0.3333, 0.1225], ["C", 0.6667, 0.6667, 0.1225], ["C", 0.8333, 0.0, 0.1225], ["C", 0.6667, 0.1667, 0.1225], ["C", 0.8333, 0.5, 0.1225], ["C", 0.0, 0.8333, 0.1225], ["C", 0.0, 0.3333, 0.1225], ["Si", 0.1667, 0.6667, 0.1633], ["Si", 0.3333, 0.0, 0.1633], ["Si", 0.1667, 0.1667, 0.1633], ["Si", 0.3333, 0.5, 0.1633], ["Si", 0.5, 0.8333, 0.1633], ["Si", 0.5, 0.3333, 0.1633], ["Si", 0.6667, 0.6667, 0.1633], ["Si", 0.8333, 0.0, 0.1633], ["Si", 0.6667, 0.1667, 0.1633], ["Si", 0.8333, 0.5, 0.1633], ["Si", 0.0, 0.8333, 0.1633], ["Si", 0.0, 0.3333, 0.1633], ["C", 1.0, 0.5, 0.1768], ["C", 0.1667, 0.8333, 0.1768], ["C", 0.0, 0.0, 0.1768], ["C", 0.1667, 0.3333, 0.1768], ["C", 0.3333, 0.6667, 0.1768], ["C", 0.3333, 0.1667, 0.1768], ["C", 0.5, 0.5, 0.1768], ["C", 0.6667, 0.8333, 0.1768], ["C", 0.5, 1.0, 0.1768], ["C", 0.6667, 0.3333, 0.1768], ["C", 0.8333, 0.6667, 0.1768], ["C", 0.8333, 0.1667, 0.1768], ["Si", 1.0, 0.5, 0.2178], ["Si", 0.1667, 0.8333, 0.2178], ["Si", 0.0, 0.0, 0.2178], ["Si", 0.1667, 0.3333, 0.2178], ["Si", 0.3333, 0.6667, 0.2178], ["Si", 0.3333, 0.1667, 0.2178], ["Si", 0.5, 0.5, 0.2178], ["Si", 0.6667, 0.8333, 0.2178], ["Si", 0.5, 1.0, 0.2178], ["Si", 0.6667, 0.3333, 0.2178], ["Si", 0.8333, 0.6667, 0.2178], ["Si", 0.8333, 0.1667, 0.2178], ["C", 0.1667, 0.6667, 0.2314], ["C", 0.3333, 0.0, 0.2314], ["C", 0.1667, 0.1667, 0.2314], ["C", 0.3333, 0.5, 0.2314], ["C", 0.5, 0.8333, 0.2314], ["C", 0.5, 0.3333, 0.2314], ["C", 0.6667, 0.6667, 0.2314], ["C", 0.8333, 0.0, 0.2314], ["C", 0.6667, 0.1667, 0.2314], ["C", 0.8333, 0.5, 0.2314], ["C", 0.0, 0.8333, 0.2314], ["C", 0.0, 0.3333, 0.2314], ["H", 0.1667, 0.6667, 0.2545], ["H", 0.3333, 0.0, 0.2545], ["H", 0.1667, 0.1667, 0.2545], ["H", 0.3333, 0.5, 0.2545], ["H", 0.5, 0.8333, 0.2545], ["H", 0.5, 0.3333, 0.2545], ["H", 0.6667, 0.6667, 0.2545], ["H", 0.8333, 0.0, 0.2545], ["H", 0.6667, 0.1667, 0.2545], ["H", 0.8333, 0.5, 0.2545], ["H", 0.0, 0.8333, 0.2545], ["H", 0.0, 0.3333, 0.2545], ["Si", 0.2351, 0.8261, 0.8867], ["O", 0.1792, 0.5008, 0.6763], ["O", 0.5937, 0.3896, 0.9217], ["O", 0.3313, 0.3821, 0.9212], ["O", 0.542, 0.3311, 0.7173], ["Si", 0.766, 0.1326, 0.8295], ["O", 0.9336, 0.5868, 0.7879], ["Si", 0.3565, 0.1166, 0.8874], ["O", 0.1588, 0.993, 0.6753], ["O", 0.6195, 0.1708, 0.6749], ["Si", 0.5212, 0.3282, 0.7551], ["Si", 0.3005, 0.5239, 0.8312], ["O", 0.4824, 0.1707, 0.7681], ["O", 0.505, 0.477, 0.9636], ["O", 0.1662, 0.8598, 0.6274], ["O", 0.0912, 0.6717, 0.8937], ["Si", 0.9731, 0.8174, 0.7401], ["O", 0.6744, 0.8713, 0.6273], ["O", 0.8495, 0.6597, 0.8799], ["O", 0.0295, 0.5053, 0.6287], ["O", 0.3953, 0.3676, 0.7569], ["O", 0.3641, 0.1685, 0.9191], ["O", 0.6286, 0.7063, 0.6682], ["O", 0.6686, 0.7605, 0.8626], ["O", 0.1735, 0.4852, 0.8549], ["O", 0.1011, 0.8143, 0.8201], ["O", 0.3677, 0.0419, 0.8193], ["Si", 0.163, 0.001, 0.6413], ["Si", 0.9364, 0.0742, 0.9444], ["Si", 0.3821, 0.6986, 0.7927], ["O", 0.1386, 0.884, 0.728], ["O", 0.0149, 0.5087, 0.9637], ["O", 0.64, 0.4859, 0.6747], ["Be", 0.0259, 0.4994, 0.9323], ["O", 0.4894, 0.7153, 0.7674], ["O", 0.3544, 0.4113, 0.8305], ["Be", 0.2553, 0.2914, 0.738], ["O", 0.819, 0.707, 0.824], ["O", 0.6543, 0.8213, 0.9668], ["Si", 0.8627, 0.5104, 0.7565], ["O", 0.3967, 0.0495, 0.7008], ["Si", 0.6567, 0.1819, 0.6405], ["O", 0.688, 0.4377, 0.7628], ["Si", 0.2702, 0.4924, 0.7038], ["O", 0.7375, 0.1427, 0.864], ["Si", 0.5314, 0.7174, 0.7336], ["O", 0.3291, 0.8401, 0.9158], ["O", 0.5999, 0.9153, 0.8968], ["Si", 0.5423, 0.4778, 0.7026], ["Si", 0.1751, 0.3492, 0.9313], ["O", 0.5971, 0.6106, 0.7253], ["Si", 0.4636, 0.3601, 0.8419], ["O", 0.191, 0.8386, 0.9641], ["Si", 0.3346, 0.8409, 0.9507], ["O", 0.1687, 0.3594, 0.6276], ["O", 0.843, 0.9244, 0.9268], ["Si", 0.7405, 0.6541, 0.8552], ["O", 0.232, 0.1605, 0.7214], ["O", 0.4789, 0.9818, 0.964], ["O", 0.6233, 0.6855, 0.9174], ["O", 0.9135, 0.465, 0.8578], ["Be", 0.9945, 0.3938, 0.8446], ["O", 0.891, 0.1489, 0.7269], ["O", 0.377, 0.6538, 0.7166], ["O", 0.703, 0.3323, 0.9647], ["Si", 0.1727, 0.5033, 0.6417], ["Si", 0.5109, 0.1661, 0.803], ["O", 0.4585, 0.6949, 0.8248], ["Be", 0.2385, 0.54, 0.887], ["O", 0.3137, 0.6464, 0.6277], ["O", 0.7997, 0.6592, 0.6291], ["O", 0.3794, 0.4341, 0.6926], ["O", 0.4792, 0.0725, 0.8796], ["O", 0.714, 0.9648, 0.8224], ["Si", 0.9242, 0.5611, 0.8844], ["O", 0.3315, 0.8159, 0.7957], ["O", 0.307, 0.1453, 0.6278], ["Si", 0.9519, 0.7346, 0.8019], ["O", 0.2922, 0.8099, 0.8543], ["Si", 0.6538, 0.868, 0.6624], ["O", 0.041, 0.1936, 0.921], ["O", 0.6874, 0.1898, 0.9171], ["O", 0.8716, 0.4658, 0.9158], ["O", 0.3522, 0.2093, 0.9666], ["Si", 0.819, 0.9885, 0.7152], ["Be", 0.979, 0.3097, 0.7345], ["Si", 0.5649, 0.7498, 0.8926], ["O", 0.5245, 0.3159, 0.8144], ["O", 0.9196, 0.4085, 0.7442], ["O", 0.0215, 0.0028, 0.6277], ["O", 0.6648, 0.3265, 0.6268], ["Be", 0.5309, 0.2064, 0.6976], ["O", 0.9307, 0.2603, 0.8255], ["Be", 0.4922, 0.9978, 0.6828], ["O", 0.3367, 0.6978, 0.9637], ["Si", 0.7078, 0.3402, 0.93], ["O", 0.1665, 0.3499, 0.9658], ["O", 0.9033, 0.9006, 0.7234], ["Si", 0.2712, 0.8699, 0.823], ["Si", 0.2293, 0.0242, 0.7078], ["O", 0.5158, 0.0396, 0.6262], ["O", 0.6563, 0.1639, 0.8096], ["O", 0.8971, 0.6445, 0.7341], ["Si", 0.6261, 0.0779, 0.8901], ["O", 0.8155, 0.6977, 0.9616], ["O", 0.6502, 0.8822, 0.7267], ["Si", 0.4314, 0.326, 0.939], ["O", 0.2063, 0.9602, 0.8833], ["O", 0.8014, 0.18, 0.6285], ["Be", 0.6221, 0.82, 0.8344], ["O", 0.1423, 0.4701, 0.9155], ["O", 0.2436, 0.5384, 0.7991], ["Si", 0.7355, 0.7721, 0.9436], ["O", 0.1644, 0.3758, 0.728], ["O", 0.799, 0.9827, 0.6797], ["O", 0.8529, 0.1424, 0.9634], ["O", 0.3689, 0.2321, 0.8637], ["O", 0.4006, 0.6406, 0.8843], ["O", 0.9631, 0.8387, 0.775], ["O", 0.5186, 0.8834, 0.6722], ["Si", 0.652, 0.5939, 0.6487], ["O", 0.603, 0.4948, 0.8562], ["O", 0.5141, 0.5109, 0.6269], ["O", 0.0225, 0.0275, 0.9668]]}, "structure_after_r2scan": {"lattice_angstrom": [[9.228, 5.328, 0.0], [-9.228, 5.328, 0.0], [0.0, 0.0, 46.248]], "sites_fractional": [["Si", 0.0016, 0.5007, 0.5936], ["Si", 0.1642, 0.8343, 0.5922], ["Si", 0.9992, 0.0003, 0.5926], ["Si", 0.1651, 0.3342, 0.5922], ["Si", 0.3305, 0.665, 0.5928], ["Si", 0.3291, 0.1647, 0.5928], ["Si", 0.499, 0.5015, 0.592], ["Si", 0.666, 0.839, 0.5931], ["Si", 0.4978, 0.0035, 0.5914], ["Si", 0.6646, 0.3332, 0.5915], ["Si", 0.8266, 0.6658, 0.5936], ["Si", 0.8286, 0.1691, 0.593], ["C", 0.1653, 0.6681, 0.5794], ["C", 0.3308, 0.0002, 0.5784], ["C", 0.165, 0.168, 0.5791], ["C", 0.3326, 0.5002, 0.5787], ["C", 0.497, 0.8341, 0.58], ["C", 0.4971, 0.3328, 0.5796], ["C", 0.6647, 0.6704, 0.5791], ["C", 0.8337, 0.0039, 0.5801], ["C", 0.6649, 0.1679, 0.5775], ["C", 0.8336, 0.5017, 0.5805], ["C", 0.9949, 0.8309, 0.5794], ["C", 0.9972, 0.3331, 0.5793], ["Si", 0.1663, 0.6669, 0.5383], ["Si", 0.333, 1.0, 0.5379], ["Si", 0.1664, 0.1671, 0.5382], ["Si", 0.3334, 0.5, 0.538], ["Si", 0.499, 0.8329, 0.5384], ["Si", 0.4989, 0.3325, 0.5382], ["Si", 0.6665, 0.6678, 0.5383], ["Si", 0.8338, 0.001, 0.5385], ["Si", 0.6666, 0.1669, 0.5375], ["Si", 0.8341, 0.5005, 0.5386], ["Si", 0.9984, 0.8322, 0.5384], ["Si", 0.999, 0.3328, 0.5383], ["C", 0.1667, 0.5, 0.5246], ["C", 0.3333, 0.8333, 0.5246], ["C", 0.1667, 1.0, 0.5246], ["C", 0.3333, 0.3333, 0.5246], ["C", 0.5, 0.6667, 0.5246], ["C", 0.5, 0.1667, 0.5246], ["C", 0.6667, 0.5, 0.5246], ["C", 0.8333, 0.8333, 0.5246], ["C", 0.6667, 1.0, 0.5246], ["C", 0.8333, 0.3333, 0.5246], ["C", 0.0, 0.6667, 0.5246], ["C", 0.0, 0.1667, 0.5246], ["Si", 0.1667, 0.5, 0.4837], ["Si", 0.3333, 0.8333, 0.4837], ["Si", 0.1667, 1.0, 0.4837], ["Si", 0.3333, 0.3333, 0.4837], ["Si", 0.5, 0.6667, 0.4837], ["Si", 0.5, 0.1667, 0.4837], ["Si", 0.6667, 0.5, 0.4837], ["Si", 0.8333, 0.8333, 0.4837], ["Si", 0.6667, 1.0, 0.4837], ["Si", 0.8333, 0.3333, 0.4837], ["Si", 0.0, 0.6667, 0.4837], ["Si", 0.0, 0.1667, 0.4837], ["C", 0.1667, 0.6667, 0.47], ["C", 0.3333, 0.0, 0.47], ["C", 0.1667, 0.1667, 0.47], ["C", 0.3333, 0.5, 0.47], ["C", 0.5, 0.8333, 0.47], ["C", 0.5, 0.3333, 0.47], ["C", 0.6667, 0.6667, 0.47], ["C", 0.8333, 0.0, 0.47], ["C", 0.6667, 0.1667, 0.47], ["C", 0.8333, 0.5, 0.47], ["C", 0.0, 0.8333, 0.47], ["C", 0.0, 0.3333, 0.47], ["Si", 0.1667, 0.6667, 0.4292], ["Si", 0.3333, 0.0, 0.4292], ["Si", 0.1667, 0.1667, 0.4292], ["Si", 0.3333, 0.5, 0.4292], ["Si", 0.5, 0.8333, 0.4292], ["Si", 0.5, 0.3333, 0.4292], ["Si", 0.6667, 0.6667, 0.4292], ["Si", 0.8333, 0.0, 0.4292], ["Si", 0.6667, 0.1667, 0.4292], ["Si", 0.8333, 0.5, 0.4292], ["Si", 0.0, 0.8333, 0.4292], ["Si", 0.0, 0.3333, 0.4292], ["C", 1.0, 0.5, 0.4157], ["C", 0.1667, 0.8333, 0.4157], ["C", 0.0, 0.0, 0.4157], ["C", 0.1667, 0.3333, 0.4157], ["C", 0.3333, 0.6667, 0.4157], ["C", 0.3333, 0.1667, 0.4157], ["C", 0.5, 0.5, 0.4157], ["C", 0.6667, 0.8333, 0.4157], ["C", 0.5, 1.0, 0.4157], ["C", 0.6667, 0.3333, 0.4157], ["C", 0.8333, 0.6667, 0.4157], ["C", 0.8333, 0.1667, 0.4157], ["Si", 1.0, 0.5, 0.3748], ["Si", 0.1667, 0.8333, 0.3748], ["Si", 0.0, 0.0, 0.3748], ["Si", 0.1667, 0.3333, 0.3748], ["Si", 0.3333, 0.6667, 0.3748], ["Si", 0.3333, 0.1667, 0.3748], ["Si", 0.5, 0.5, 0.3748], ["Si", 0.6667, 0.8333, 0.3748], ["Si", 0.5, 1.0, 0.3748], ["Si", 0.6667, 0.3333, 0.3748], ["Si", 0.8333, 0.6667, 0.3748], ["Si", 0.8333, 0.1667, 0.3748], ["C", 0.1667, 0.6667, 0.3611], ["C", 0.3333, 0.0, 0.3611], ["C", 0.1667, 0.1667, 0.3611], ["C", 0.3333, 0.5, 0.3611], ["C", 0.5, 0.8333, 0.3611], ["C", 0.5, 0.3333, 0.3611], ["C", 0.6667, 0.6667, 0.3611], ["C", 0.8333, 0.0, 0.3611], ["C", 0.6667, 0.1667, 0.3611], ["C", 0.8333, 0.5, 0.3611], ["C", 0.0, 0.8333, 0.3611], ["C", 0.0, 0.3333, 0.3611], ["H", 0.1667, 0.6667, 0.338], ["H", 0.3333, 0.0, 0.338], ["H", 0.1667, 0.1667, 0.338], ["H", 0.3333, 0.5, 0.338], ["H", 0.5, 0.8333, 0.338], ["H", 0.5, 0.3333, 0.338], ["H", 0.6667, 0.6667, 0.338], ["H", 0.8333, 0.0, 0.338], ["H", 0.6667, 0.1667, 0.338], ["H", 0.8333, 0.5, 0.338], ["H", 0.0, 0.8333, 0.338], ["H", 0.0, 0.3333, 0.338], ["Si", 0.0037, 0.5015, 0.9984], ["Si", 0.1692, 0.8333, 0.0001], ["Si", 0.0063, 0.0035, 0.0019], ["Si", 0.1679, 0.3354, 0.0009], ["Si", 0.3345, 0.6681, 0.9999], ["Si", 0.3391, 0.1726, 0.001], ["Si", 0.5013, 0.4919, 0.9985], ["Si", 0.663, 0.8285, 0.002], ["Si", 0.4982, 0.9976, 0.9998], ["Si", 0.6744, 0.3319, 0.9995], ["Si", 0.8299, 0.6707, 0.9979], ["Si", 0.837, 0.1596, 0.999], ["C", 0.1677, 0.6661, 0.0138], ["C", 0.3341, 0.0018, 0.0136], ["C", 0.171, 0.1707, 0.0145], ["C", 0.337, 0.5013, 0.0125], ["C", 0.4997, 0.8334, 0.0142], ["C", 0.5083, 0.333, 0.0143], ["C", 0.6642, 0.6621, 0.0136], ["C", 0.8341, 0.9957, 0.0143], ["C", 0.6695, 0.1625, 0.0122], ["C", 0.8366, 0.5046, 0.0115], ["C", 0.0012, 0.8323, 0.0124], ["C", 0.9986, 0.3319, 0.013], ["Si", 0.1666, 0.6662, 0.0542], ["Si", 0.3335, 0.0004, 0.0543], ["Si", 0.1676, 0.1676, 0.0548], ["Si", 0.3344, 0.5007, 0.0539], ["Si", 0.4995, 0.8332, 0.0546], ["Si", 0.5021, 0.3336, 0.0544], ["Si", 0.6659, 0.6648, 0.0543], ["Si", 0.8333, 0.9994, 0.0547], ["Si", 0.6669, 0.1653, 0.0538], ["Si", 0.8338, 0.5015, 0.0535], ["Si", 0.9999, 0.8323, 0.054], ["Si", 0.9992, 0.3329, 0.054], ["C", 0.1667, 0.5, 0.0679], ["C", 0.3333, 0.8333, 0.0679], ["C", 0.1667, 1.0, 0.0679], ["C", 0.3333, 0.3333, 0.0679], ["C", 0.5, 0.6667, 0.0679], ["C", 0.5, 0.1667, 0.0679], ["C", 0.6667, 0.5, 0.0679], ["C", 0.8333, 0.8333, 0.0679], ["C", 0.6667, 1.0, 0.0679], ["C", 0.8333, 0.3333, 0.0679], ["C", 0.0, 0.6667, 0.0679], ["C", 0.0, 0.1667, 0.0679], ["Si", 0.1667, 0.5, 0.1089], ["Si", 0.3333, 0.8333, 0.1089], ["Si", 0.1667, 1.0, 0.1089], ["Si", 0.3333, 0.3333, 0.1089], ["Si", 0.5, 0.6667, 0.1089], ["Si", 0.5, 0.1667, 0.1089], ["Si", 0.6667, 0.5, 0.1089], ["Si", 0.8333, 0.8333, 0.1089], ["Si", 0.6667, 1.0, 0.1089], ["Si", 0.8333, 0.3333, 0.1089], ["Si", 0.0, 0.6667, 0.1089], ["Si", 0.0, 0.1667, 0.1089], ["C", 0.1667, 0.6667, 0.1225], ["C", 0.3333, 0.0, 0.1225], ["C", 0.1667, 0.1667, 0.1225], ["C", 0.3333, 0.5, 0.1225], ["C", 0.5, 0.8333, 0.1225], ["C", 0.5, 0.3333, 0.1225], ["C", 0.6667, 0.6667, 0.1225], ["C", 0.8333, 0.0, 0.1225], ["C", 0.6667, 0.1667, 0.1225], ["C", 0.8333, 0.5, 0.1225], ["C", 0.0, 0.8333, 0.1225], ["C", 0.0, 0.3333, 0.1225], ["Si", 0.1667, 0.6667, 0.1633], ["Si", 0.3333, 0.0, 0.1633], ["Si", 0.1667, 0.1667, 0.1633], ["Si", 0.3333, 0.5, 0.1633], ["Si", 0.5, 0.8333, 0.1633], ["Si", 0.5, 0.3333, 0.1633], ["Si", 0.6667, 0.6667, 0.1633], ["Si", 0.8333, 0.0, 0.1633], ["Si", 0.6667, 0.1667, 0.1633], ["Si", 0.8333, 0.5, 0.1633], ["Si", 0.0, 0.8333, 0.1633], ["Si", 0.0, 0.3333, 0.1633], ["C", 1.0, 0.5, 0.1768], ["C", 0.1667, 0.8333, 0.1768], ["C", 0.0, 0.0, 0.1768], ["C", 0.1667, 0.3333, 0.1768], ["C", 0.3333, 0.6667, 0.1768], ["C", 0.3333, 0.1667, 0.1768], ["C", 0.5, 0.5, 0.1768], ["C", 0.6667, 0.8333, 0.1768], ["C", 0.5, 1.0, 0.1768], ["C", 0.6667, 0.3333, 0.1768], ["C", 0.8333, 0.6667, 0.1768], ["C", 0.8333, 0.1667, 0.1768], ["Si", 1.0, 0.5, 0.2178], ["Si", 0.1667, 0.8333, 0.2178], ["Si", 0.0, 0.0, 0.2178], ["Si", 0.1667, 0.3333, 0.2178], ["Si", 0.3333, 0.6667, 0.2178], ["Si", 0.3333, 0.1667, 0.2178], ["Si", 0.5, 0.5, 0.2178], ["Si", 0.6667, 0.8333, 0.2178], ["Si", 0.5, 1.0, 0.2178], ["Si", 0.6667, 0.3333, 0.2178], ["Si", 0.8333, 0.6667, 0.2178], ["Si", 0.8333, 0.1667, 0.2178], ["C", 0.1667, 0.6667, 0.2314], ["C", 0.3333, 0.0, 0.2314], ["C", 0.1667, 0.1667, 0.2314], ["C", 0.3333, 0.5, 0.2314], ["C", 0.5, 0.8333, 0.2314], ["C", 0.5, 0.3333, 0.2314], ["C", 0.6667, 0.6667, 0.2314], ["C", 0.8333, 0.0, 0.2314], ["C", 0.6667, 0.1667, 0.2314], ["C", 0.8333, 0.5, 0.2314], ["C", 0.0, 0.8333, 0.2314], ["C", 0.0, 0.3333, 0.2314], ["H", 0.1667, 0.6667, 0.2545], ["H", 0.3333, 0.0, 0.2545], ["H", 0.1667, 0.1667, 0.2545], ["H", 0.3333, 0.5, 0.2545], ["H", 0.5, 0.8333, 0.2545], ["H", 0.5, 0.3333, 0.2545], ["H", 0.6667, 0.6667, 0.2545], ["H", 0.8333, 0.0, 0.2545], ["H", 0.6667, 0.1667, 0.2545], ["H", 0.8333, 0.5, 0.2545], ["H", 0.0, 0.8333, 0.2545], ["H", 0.0, 0.3333, 0.2545], ["Si", 0.228, 0.8105, 0.8871], ["O", 0.178, 0.4889, 0.6765], ["O", 0.59, 0.3767, 0.9221], ["O", 0.3285, 0.373, 0.9214], ["O", 0.5373, 0.3128, 0.7169], ["Si", 0.7567, 0.112, 0.8295], ["O", 0.926, 0.5611, 0.7882], ["Si", 0.3472, 0.1002, 0.8878], ["O", 0.1546, 0.9855, 0.6753], ["O", 0.617, 0.1582, 0.6749], ["Si", 0.5157, 0.3068, 0.7546], ["Si", 0.2924, 0.5026, 0.8309], ["O", 0.4735, 0.1482, 0.7675], ["O", 0.5016, 0.468, 0.9638], ["O", 0.1644, 0.8546, 0.6276], ["O", 0.0839, 0.6557, 0.8937], ["Si", 0.9682, 0.792, 0.7394], ["O", 0.6737, 0.8612, 0.6278], ["O", 0.8404, 0.6384, 0.8796], ["O", 0.0276, 0.4998, 0.6291], ["O", 0.3927, 0.35, 0.7571], ["O", 0.3579, 0.1585, 0.9189], ["O", 0.6309, 0.6959, 0.6692], ["O", 0.6602, 0.7375, 0.8623], ["O", 0.1666, 0.465, 0.8548], ["O", 0.0907, 0.7879, 0.8206], ["O", 0.3565, 0.0196, 0.8186], ["Si", 0.1609, 0.9955, 0.6411], ["Si", 0.932, 0.0669, 0.9446], ["Si", 0.3743, 0.6774, 0.7925], ["O", 0.1332, 0.8606, 0.7267], ["O", 0.0144, 0.5059, 0.9637], ["O", 0.6374, 0.4727, 0.6745], ["Be", 0.0225, 0.489, 0.9326], ["O", 0.4852, 0.6942, 0.768], ["O", 0.3468, 0.3907, 0.8299], ["Be", 0.2529, 0.2729, 0.7382], ["O", 0.8095, 0.6821, 0.8233], ["O", 0.649, 0.8133, 0.9669], ["Si", 0.8585, 0.485, 0.7566], ["O", 0.3917, 0.0318, 0.7001], ["Si", 0.6562, 0.1751, 0.6403], ["O", 0.6835, 0.4111, 0.7626], ["Si", 0.2664, 0.4743, 0.7036], ["O", 0.7271, 0.1272, 0.8636], ["Si", 0.5281, 0.6975, 0.734], ["O", 0.3219, 0.8252, 0.9161], ["O", 0.5912, 0.8975, 0.8956], ["Si", 0.5395, 0.4608, 0.7023], ["Si", 0.1727, 0.34, 0.9316], ["O", 0.5934, 0.5902, 0.7259], ["Si", 0.4548, 0.3383, 0.8414], ["O", 0.1884, 0.8336, 0.9645], ["Si", 0.3302, 0.8329, 0.9512], ["O", 0.1667, 0.3532, 0.6276], ["O", 0.8362, 0.9177, 0.927], ["Si", 0.7317, 0.6315, 0.8547], ["O", 0.2298, 0.1384, 0.7232], ["O", 0.4743, 0.975, 0.9642], ["O", 0.6211, 0.6747, 0.9177], ["O", 0.9082, 0.4455, 0.858], ["Be", 0.9865, 0.3731, 0.8445], ["O", 0.8927, 0.1249, 0.7289], ["O", 0.3733, 0.6335, 0.7173], ["O", 0.7035, 0.3224, 0.9648], ["Si", 0.1703, 0.4963, 0.6417], ["Si", 0.5008, 0.1429, 0.8025], ["O", 0.4487, 0.6739, 0.8249], ["Be", 0.2326, 0.5234, 0.8868], ["O", 0.3109, 0.6405, 0.6281], ["O", 0.7987, 0.6512, 0.6293], ["O", 0.3755, 0.4152, 0.6928], ["O", 0.4696, 0.0553, 0.8801], ["O", 0.7057, 0.9438, 0.8234], ["Si", 0.9179, 0.5423, 0.8844], ["O", 0.3219, 0.793, 0.7959], ["O", 0.3051, 0.1402, 0.6282], ["Si", 0.9439, 0.7097, 0.8016], ["O", 0.2859, 0.7937, 0.8548], ["Si", 0.6523, 0.8555, 0.6627], ["O", 0.039, 0.1848, 0.9213], ["O", 0.6788, 0.1722, 0.9172], ["O", 0.8661, 0.4481, 0.9157], ["O", 0.3528, 0.2, 0.9667], ["Si", 0.8162, 0.9669, 0.7158], ["Be", 0.9782, 0.2868, 0.735], ["Si", 0.5587, 0.7323, 0.8926], ["O", 0.5158, 0.2926, 0.8142], ["O", 0.9177, 0.3839, 0.745], ["O", 0.0197, 0.998, 0.6279], ["O", 0.6626, 0.3194, 0.6272], ["Be", 0.5258, 0.1883, 0.6974], ["O", 0.9216, 0.2394, 0.8256], ["Be", 0.488, 0.984, 0.6811], ["O", 0.3339, 0.6916, 0.9643], ["Si", 0.7018, 0.324, 0.9303], ["O", 0.1647, 0.3438, 0.9659], ["O", 0.8957, 0.8728, 0.7227], ["Si", 0.262, 0.8479, 0.8231], ["Si", 0.2243, 0.0054, 0.7075], ["O", 0.5143, 0.0322, 0.6267], ["O", 0.6448, 0.1386, 0.8092], ["O", 0.8943, 0.6187, 0.7341], ["Si", 0.6173, 0.061, 0.89], ["O", 0.8128, 0.6929, 0.962], ["O", 0.6483, 0.8626, 0.7279], ["Si", 0.4284, 0.3169, 0.9393], ["O", 0.1973, 0.9433, 0.884], ["O", 0.8008, 0.1736, 0.6287], ["Be", 0.6134, 0.7979, 0.8346], ["O", 0.1388, 0.4597, 0.9156], ["O", 0.2359, 0.5168, 0.7987], ["Si", 0.7317, 0.7652, 0.944], ["O", 0.1609, 0.3558, 0.7277], ["O", 0.7957, 0.97, 0.6806], ["O", 0.8504, 0.137, 0.9635], ["O", 0.3583, 0.2113, 0.8631], ["O", 0.3947, 0.6223, 0.8843], ["O", 0.9589, 0.8131, 0.7743], ["O", 0.5158, 0.8678, 0.6728], ["Si", 0.6511, 0.5838, 0.6487], ["O", 0.5947, 0.4718, 0.8559], ["O", 0.5122, 0.5056, 0.6273], ["O", 0.0182, 0.0209, 0.967]]}, "definitions": "The barrier for holes is the channel's valence edge less the insulator's, and that for electrons is the insulator's conduction edge less the channel's. By our own rule, the glass's valence edge passes over one filled level for every 20 anions, which in oxides usually puts it 0.2 to 0.7 eV under the highest, and with nitrogen can put it further. Its conduction edge passes over up to as many empty levels that are spread over fewer than ten atoms.", "run_times": ["r²SCAN and HSE06 on the channel's crystal (8 atoms): 8 s on 16 vCPUs (Intel Xeon).", "melt, quench and vibrations of the glass with PET-MAD, 6 runs (126 atoms): 2,245 to 2,468 s each on 4 vCPUs (AMD EPYC).", "r²SCAN relaxation of the glass in the DFT code, 6 runs (126 atoms): 110 to 371 s each on 16 vCPUs (AMD EPYC).", "levels of the glass in the DFT code, once with HSE06 and twice with dielectric-dependent PBE0, 6 runs (126 atoms): 200 to 376 s each on 16 vCPUs (AMD EPYC, Intel Xeon).", "melt and quench of the insulator on the channel with PET-MAD, 10 runs (292 atoms): 697 to 2,661 s each on 16 vCPUs (AMD EPYC, Intel Xeon).", "r²SCAN relaxation of the stack in the DFT code, 10 runs (388 atoms): 176 to 300 s each on 16 vCPUs (AMD EPYC, Intel Xeon)."]}